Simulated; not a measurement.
{"formula": "LiTiNiAl", "space_group": "F-43m", "property": "relaxed structure and formation energy", "method": {"name": "r²SCAN", "program": "dft", "known_error": "On alloys and other crystals with few anions or none in our tests, it missed measured formation enthalpies by 0.05 eV per atom and volumes by 1.5% on average. Its competing phases and elements may have used any of our builds. Put on one zero, their energies agreed within 0.13 meV per atom in nine of ten, but about one magnetic run in fifty ended in another state."}, "notes": ["A learned potential took the relaxation's first steps, and DFT finished it. No distortion of lower symmetry was looked for, except any that an order of spins or orbitals brings, so the crystal may be unstable against one.", "The hull is built from a list of measured and predicted phases of these elements, in the same method. Most of those were relaxed by a learned potential and then loosely by DFT, which in a few left the potential's cell as it was.", "In our tests the cohesive energies of 22 transition metals missed by 0.4 eV per atom on average, and a compound carries its elements' errors in proportion.", "Our list of phases has no other structure of this formula, so none was compared.", "In an intermetallic compound, boride, carbide or silicide of a transition metal, the gap in r²SCAN can be too wide as well as too narrow."], "values": {"formation_energy_eV_per_atom": -0.479, "energy_above_hull_meV_per_atom": 0, "cohesive_energy_eV_per_atom": 4.11, "band_gap_eV": 0.89, "gap_is_direct": false, "least_direct_gap_eV": 1.25, "density_g_per_cm3": 4.55, "volume_Å3_per_atom": 12.82, "magnetic_order": "none", "dimensions_of_bonding": 3, "is_polar": false, "nearest_neighbours_Å": {"Li–Al": 2.55, "Li–Ti": 2.55, "Ti–Ni": 2.55}, "neighbours": {"Li": "4 Ti at 2.55 Å, 4 Al at 2.55 Å and 6 Ni at 2.95 Å", "Ti": "4 Li at 2.55 Å, 4 Ni at 2.55 Å and 6 Al at 2.95 Å", "Ni": "4 Ti at 2.55 Å, 4 Al at 2.55 Å and 6 Li at 2.95 Å", "Al": "4 Li at 2.55 Å, 4 Ni at 2.55 Å and 6 Ti at 2.95 Å"}, "lowest_mixture_of_other_formulas": [{"formula": "TiNiAl", "space_group": "P-62m", "share_of_atoms": 0.75, "formation_energy_eV_per_atom": -0.577, "structure_is_by_analogy": true}, {"formula": "Li", "share_of_atoms": 0.25}], "energy_above_that_mixture_meV_per_atom": -46}, "structure": {"cell": {"a": 5.897}, "sites": [["Li", "4a", 0, 0, 0], ["Ti", "4c", 0.25, 0.25, 0.25], ["Ni", "4b", 0.5, 0.5, 0.5], ["Al", "4d", 0.75, 0.75, 0.75]], "relaxed_in": "r²SCAN", "before_relaxation": {"source": "a calculated one from the Open Quantum Materials Database", "space_group": "F-43m", "cell": {"a": 5.919}, "sites": [["Li", "4a", 0, 0, 0], ["Ti", "4c", 0.25, 0.25, 0.25], ["Ni", "4b", 0.5, 0.5, 0.5], ["Al", "4d", 0.75, 0.75, 0.75]]}}, "notes_on_the_results": {"notes": ["The formation energy is relative to bcc Li, ω-Ti (lower in r²SCAN than its usual form), ferromagnetic fcc Ni and fcc Al.", "The relaxed crystal is itself among the listed phases, one from OQMD.", "No moments survive from a start with parallel spins.", "The band gap is indirect, from a point near k = (0.39, 0.39, 0) to X. The least direct gap lies at a point near k = (0.37, 0.37, 0). Here k is in the reciprocal axes of the conventional cell."]}, "run_times": {"relaxation_and_ground_state": ["The learned potential PET-OMat, first guess at the structure, which DFT may not use (4 atoms): 8 s on 4 vCPUs (AMD EPYC).", "r²SCAN single point, 3 runs (4 atoms): from 5 s (1,024 k-points) to 6 s (6×6×6 k-mesh, spin-polarised) on 4 vCPUs (AMD EPYC), summing to 16 s.", "r²SCAN relaxation (4 atoms, 7×7×7 k-mesh, 4 steps): 7 s on 4 vCPUs (Intel Xeon).", "r²SCAN single point with band energies, 3 runs (4 atoms, 432 k-points): from 5 s (bands at 98 k-points) to 5 s (bands at 22 k-points) on 4 vCPUs (Intel Xeon), summing to 15 s.", "Together these used 3.1 vCPU-minutes."]}}